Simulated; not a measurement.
{"formula": "C26H24MnN6O2S2", "space_group": "P-1", "property": "Bader charges", "method": {"name": "r²SCAN+rVV10, with Bader's analysis of the density", "program": "our DFT code", "known_error": "In our tests on over 100 crystals, our DFT code's and VASP's mean charges of an element differed by 0.01 e in the median, and by about 0.3 e at most, in perchlorates, where our DFT code's match a calculation with all the electrons."}, "notes": ["Sites are numbered by element in the order of the structure's list, and are given only where an element's atoms differ by 0.05 e or more.", "A Bader charge is not an oxidation state: in a salt it's usually smaller, and in an alloy it also counts how the atoms share the space.", "Our own script averages the atoms' charges, and gives any maximum of the density on a bond between two like atoms of a non-metal or metalloid to those atoms.", "The remaining notes are on the crystal's structure and ground state.", "Without a U, the gap in r²SCAN+rVV10 of a compound with moments on an open d shell can be several times too narrow.", "r²SCAN+rVV10 can choose the wrong magnetic order, or give one to a crystal that really has none."], "structure": {"cell": {"a": 5.661, "b": 8.641, "c": 12.666, "alpha": 85.59, "beta": 84.66, "gamma": 74.27}, "sites": [["N", "2i", 0.0202, 0.7663, 0.9374], ["N", "2i", 0.0537, 0.4276, 0.1468], ["N", "2i", 0.3253, 0.8913, 0.0809], ["H", "2i", 0.049, 0.4536, 0.3599], ["H", "2i", 0.1208, 0.3624, 0.6933], ["H", "2i", 0.1324, 0.05, 0.2771], ["H", "2i", 0.1994, 0.6235, 0.1531], ["H", "2i", 0.2626, 0.2033, 0.5751], ["H", "2i", 0.3058, 0.7966, 0.7], ["H", "2i", 0.3328, 0.2089, 0.1208], ["H", "2i", 0.3018, 0.4034, 0.8566], ["H", "2i", 0.3733, 0.4385, 0.208], ["H", "2i", 0.3937, 0.6457, 0.9656], ["H", "2i", 0.4161, 0.0536, 0.4127], ["H", "2i", 0.4646, 0.6558, 0.5332], ["Mn", "1a", 0, 0, 0], ["C", "2i", 0.0667, 0.5609, 0.311], ["C", "2i", 0.064, 0.1177, 0.3474], ["C", "2i", 0.113, 0.7183, 0.4685], ["C", "2i", 0.1465, 0.279, 0.1104], ["C", "2i", 0.1372, 0.2033, 0.5153], ["C", "2i", 0.1832, 0.7977, 0.639], ["C", "2i", 0.1871, 0.5153, 0.2017], ["C", "2i", 0.1861, 0.5189, 0.8791], ["C", "2i", 0.2206, 0.6399, 0.3683], ["C", "2i", 0.2292, 0.6401, 0.9313], ["C", "2i", 0.2239, 0.1191, 0.4241], ["C", "2i", 0.2719, 0.7188, 0.5465], ["C", "2i", 0.4957, 0.9067, 0.1216], ["O", "2i", 0.4326, 0.6351, 0.3357], ["S", "2i", 0.2717, 0.0683, 0.8223]], "relaxed_in": "r²SCAN+rVV10", "starting_structure": "a measured one from the Crystallography Open Database"}, "values": {"mean_charges_e": {"N": -1.38, "H": 0.08, "Mn": 1.5, "C": 0.27, "O": -1.19, "S": 0.16}, "charges_of_unlike_sites_e": {"N1": -1.34, "N2": -1.34, "N3": -1.45, "H1": 0.07, "H2": 0.08, "H3": 0.06, "H4": 0.07, "H5": 0.07, "H6": 0.06, "H7": 0.13, "H8": 0.14, "H9": 0.06, "H10": 0.09, "H11": 0.06, "H12": 0.07, "C1": -0.04, "C2": -0.04, "C3": -0.05, "C4": 1.07, "C5": -0.05, "C6": -0.03, "C7": 0.36, "C8": 0.37, "C9": 1.01, "C10": 0.42, "C11": -0.03, "C12": -0.03, "C13": 0.52}, "mean_basin_volumes_Å3": {"N": 14.3, "H": 6.0, "Mn": 10.7, "C": 9.9, "O": 18.7, "S": 28.8}}, "ground_state": {"method": "r²SCAN+rVV10", "program": "our DFT code", "energy_above_hull_meV_per_atom": 207, "magnetic_order": "antiferromagnetic"}, "notes_on_the_results": {"notes": ["The remaining notes are on the crystal's structure and ground state.", "Its volume ends 7% smaller than in the measured structure from which it began. The calculation leaves out thermal and zero-point expansion."]}, "run_times": {"this_property": ["Our DFT code, r²SCAN+rVV10 single point with Bader charges (122 atoms, 48 k-points, spin-polarised): 4.2 min on 16 vCPUs (AMD EPYC)."]}}